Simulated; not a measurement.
{"formula": "CoSi2", "space_group": "Fm-3m", "property": "dilute substitutional solute", "of": {"solute": "Ni"}, "method": {"name": "r²SCAN supercell, relaxed in a fixed cell and corrected for its strain", "program": "dft", "known_error": "In pure non-magnetic metals, plain r²SCAN missed 22 measured heats of solution by 0.13 eV on average and up to 0.5, 32 changes of volume by 0.6 Å³ and up to 3.8, with transition metals' the worst, and 18 bindings with a vacancy by 0.07 eV and up to 0.2, and all three heats at saturation were 0.3 to 0.7 eV too high; no compound was checked."}, "notes": ["One atom of Ni took the place of one of Co or Si in a supercell of 60 atoms that repeats every 9.9 Å, and the atoms were relaxed in the fixed cell. Each of two unlike sites was calculated.", "No site between the atoms was calculated. Each relaxation kept its starting symmetry, so a lower form with less would have been missed. Zero-point motion and the entropy of vibrations are left out."], "structure": {"cell": {"a": 5.315}, "sites": [["Co", "4a", 0, 0, 0], ["Si", "8c", 0.25, 0.25, 0.25]], "relaxed_in": "r²SCAN", "starting_structure": "a measured one from the Crystallography Open Database"}, "values": {"replaces": "Co", "heat_of_solution_from_its_element_eV": -1.48, "chemical_potential_of_the_replaced_atom_for_that_heat_from_its_element_eV": -1.2, "heat_of_solution_at_saturation_eV": -0.04, "change_of_volume_Å3_per_solute_atom": 0.7}, "ground_state": {"method": "r²SCAN", "program": "dft", "energy_above_hull_meV_per_atom": 0, "magnetic_order": "none"}, "notes_on_the_results": {"notes": ["Its heat of solution on Co is −1.48 eV, counted from ferromagnetic fcc Ni (space group Fm-3m), so dissolving it gives off heat. That is for the growth of the host that favours the solute most, with a chemical potential, counted from the element at 0 K, of −1.20 eV for Co, in equilibrium with elemental Si. It would be 0.97 eV on Si, in the growth that favours each. So those differences aren't site preferences. In a growth in which the host is poorest in Co, the Ni prefers the site of Co to that of Si by 2.70 eV. In a growth in which the host is poorest in Si, the Ni prefers the site of Co to that of Si by 1.96 eV. At saturation the heat on Co is −0.04 eV, with chemical potentials, counted from the elements at 0 K, of −0.94 eV for Ni and −0.71 eV for Co, in equilibrium with solid Co₃NiSi₈ from our own calculations. That heat depends on how stable solid Co₃NiSi₈ really is, for which only a predicted structure was used. With little or no cost even then, it may dissolve far beyond the dilute limit, or form a compound that isn't listed.", "Relaxing moves the nearest atoms: 8 Si by 0.03 Å outwards on average. By the cell's stress and the host's bulk modulus, each atom of Ni would swell the crystal by 0.7 Å³, or 6% of a mean atom's volume. The Ni has next to no moment."]}, "run_times": {"this_property": ["Choice of a supercell: 4 s on 16 vCPUs (Intel Xeon).", "r²SCAN single point, 3 runs (3 atoms, 3,840 k-points): 14 to 20 s each on 4 vCPUs (Intel Xeon), summing to 48 s.", "r²SCAN single point, 4 runs (60 atoms): from 29 s (3×3×3 k-mesh, spin-polarised) to 1.9 min (192 k-points) on 16 vCPUs (AMD EPYC), summing to 4.1 min.", "r²SCAN relaxation in a fixed cell, 8 runs (60 atoms, 3×3×3 k-mesh, 4 steps): from 13 s to 67 s (spin-polarised) on 16 vCPUs, summing to 5.2 min.", "Together these used 2.5 vCPU-hours.", "Its runs, timed or not, include those on the perfect crystal, but not any shared ones behind its elements' energies and its competing phases."]}}